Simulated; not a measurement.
{"formula": "Ti6Pd5Sb", "space_group": "Cmmm", "property": "altermagnetism and spin splitting", "method": {"name": "r²SCAN", "program": "dft", "known_error": "Its classing of a given order agreed with a second analysis for all 137 antiferromagnets in our tests, so it is as sure as the calculated order and structure."}, "notes": ["In the calculated order, spins are parallel out to 2.87 Å, and opposed in all of the Ti1–Ti1 pairs at 3.71 Å and in all of the Ti2–Ti2 pairs at 3.89 Å. An element's sites are numbered as they come in the structure. The real crystal's pattern can be another.", "The values leave out spin–orbit coupling.", "The remaining notes are on the crystal's structure and ground state.", "r²SCAN can give a metal moments that are too large, or that the real one lacks, and can choose the wrong order."], "values": {"is_altermagnet": false, "largest_spin_moment_within_a_sphere_μB": 0.72}, "structure": {"cell": {"a": 4.003, "b": 12.143, "c": 7.935}, "sites": [["Ti", "4k", 0, 0, 0.2339], ["Ti", "8n", 0, 0.3303, 0.2449], ["Pd", "2b", 0.5, 0, 0], ["Pd", "4i", 0, 0.1676, 0], ["Pd", "4j", 0, 0.1685, 0.5], ["Sb", "2c", 0.5, 0, 0.5]], "relaxed_in": "r²SCAN", "starting_structure": "a calculated one from the Alexandria database"}, "ground_state": {"method": "r²SCAN", "program": "dft", "energy_above_hull_meV_per_atom": 54, "magnetic_order": "antiferromagnetic"}, "notes_on_the_results": {"notes": ["It isn't an altermagnet, since an inversion takes one spin's atoms to the other's, which makes the two spins' bands the same at every k-point. None of the orders that were searched is one."]}}